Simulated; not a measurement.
{"material": "amorphous Nb₂O₅ on InAs", "family": "amorphous insulators on silicon, germanium and other cubic channels", "design": {"channel": "InAs", "host": "Nb", "guest": null, "share": 0.2, "nitrogen": 0}, "what": "one periodic stack of amorphous Nb₂O₅ and InAs(001), with two interfaces", "formula": "In48Nb42As40O117", "method": "A stack is periodic, with two abrupt interfaces on InAs(001), and has no native oxide, interlayer, hydrogen or fixed charge. Both of the channel's faces end in In. The insulator has just enough extra anions to take the electrons of the faces' cut bonds. The insulator was melted and quenched between the faces by the learned potential PET-MAD, with every mass set to 25 u, under restraints that keep the channel whole, its back bonds free of anions, the anions apart and the film unpolarised. Then r²SCAN relaxed it for up to about eight steps at one k-point, with the channel's inner planes held, and lined up the two sides by the potentials at their atoms. The insulator's edges are medians over 6 cells of the glass alone, which PET-MAD quenched and r²SCAN relaxed. They are from PBE0 with 1/ε∞ of exact exchange, in one snapshot of PET-MAD's zero-point and 300 K vibrations. The channel's edges are HSE06's at r²SCAN's lattice, with the valence edge raised as spin–orbit coupling raises r²SCAN's. The code is our DFT code, but for the channel's lattice and spin–orbit shift and the glass's ε∞, which are VASP's.", "check_against_measurements": {"summary": "This method failed its check, against internal photoemission from one group on 12 channels and photoemission from seven groups on silicon. Between channels, a change in the insulator's conduction edge over the channel's valence edge was 0.68 eV off (root mean square), where 0.5 was allowed and predicting no change gives 0.70. A change of insulator was 0.69 eV off for electrons, against 0.64, and 0.87 for holes, against 0.92. Without silica, both were about twice as far off as predicting no change. Against internal photoemission, the conduction edges of insulators other than silica lay 0.5 eV too low on silicon, on average, and 0.5 eV too high on germanium. Barriers for holes were 0.7 eV too high on average, and Al₂O₃'s and HfO₂'s on silicon 0.9 to 2.3 eV too high. Nine of the alloy channels weren't compared, SiGe among them. The channel's gap, which the barrier for electrons subtracts, is unchecked, as are the density, the permittivity and the bonds.", "properties": {}}, "caveats": ["The potential feels no long-range field, and it sets where the ions near the interface end up, and so the interface's dipole. Melting eight pairs again in r²SCAN moved their mean barriers by up to 0.7 eV, and the standard errors leave that out.", "A stack has a gap if r²SCAN gives it over 0.3 eV at its one k-point. The others are averaged in, and the mean is unsound if they are the majority.", "By our own rule, a cell is partly crystallised if its cations' strongest Bragg peak is over half a perfect crystal's. Glassy ones have 0.15 to 0.4 of it, and some lie between.", "The hybrid's gaps of these glasses can miss those of real films by about 2 eV either way. Silica's is 9.9 eV against a measured 8.9 (Afanas'ev and Stesmans, 2000)."], "this_stack": {"electron_barrier_ev": 2.25, "hole_barrier_ev": 2.782, "r2scan_gap_at_one_k_point_ev": 1.265}, "mean_of_all_stacks": {"electron_barrier_ev": 1.996, "hole_barrier_ev": 3.036, "percent_with_a_gap": 100.0}, "partly_crystallised": false, "strongest_bragg_peak_of_the_cations": 0.297, "mean_atom_of_the_channel_faces": {"bonds_to_insulator_anions": 2.75, "bonds_to_insulator_cations": 0.125, "bonds_along_the_face": 0.0, "share_with_under_four_bonds": 0.0}, "largest_force_left_ev_angstrom": 0.267, "quench_ps": 14.1, "structure_from_learned_potential": {"lattice_angstrom": [[12.219, 0.0, 0.0], [0.0, 12.219, 0.0], [0.0, 0.0, 36.262]], "sites_fractional": [["In", 0.0137, 0.0356, 0.4258], ["In", 0.1993, 0.2579, 0.4214], ["In", 0.9932, 0.5154, 0.4199], ["In", 0.2356, 0.7355, 0.4252], ["In", 0.5052, 0.0245, 0.4142], ["In", 0.7541, 0.2559, 0.4096], ["In", 0.5383, 0.5275, 0.4277], ["In", 0.738, 0.7538, 0.4195], ["As", 0.1161, 0.3938, 0.3745], ["As", 0.3579, 0.1423, 0.3816], ["As", 0.1239, 0.883, 0.3846], ["As", 0.3806, 0.624, 0.3848], ["As", 0.615, 0.385, 0.3774], ["As", 0.8765, 0.1161, 0.3743], ["As", 0.6124, 0.8744, 0.3765], ["As", 0.8743, 0.6406, 0.3763], ["In", 0.9998, 0.2505, 0.3356], ["In", 0.2485, 0.9999, 0.3386], ["In", 0.0079, 0.7602, 0.3373], ["In", 0.26, 0.5075, 0.3371], ["In", 0.4956, 0.2508, 0.337], ["In", 0.7454, 0.994, 0.3353], ["In", 0.4915, 0.7436, 0.3364], ["In", 0.7517, 0.504, 0.3369], ["As", 0.125, 0.125, 0.2948], ["As", 0.375, 0.375, 0.2948], ["As", 0.125, 0.625, 0.2948], ["As", 0.375, 0.875, 0.2948], ["As", 0.625, 0.125, 0.2948], ["As", 0.875, 0.375, 0.2948], ["As", 0.625, 0.625, 0.2948], ["As", 0.875, 0.875, 0.2948], ["In", 0.0, 0.0, 0.2527], ["In", 0.25, 0.25, 0.2527], ["In", 0.0, 0.5, 0.2527], ["In", 0.25, 0.75, 0.2527], ["In", 0.5, 0.0, 0.2527], ["In", 0.75, 0.25, 0.2527], ["In", 0.5, 0.5, 0.2527], ["In", 0.75, 0.75, 0.2527], ["As", 0.125, 0.375, 0.2106], ["As", 0.375, 0.125, 0.2106], ["As", 0.125, 0.875, 0.2106], ["As", 0.375, 0.625, 0.2106], ["As", 0.625, 0.375, 0.2106], ["As", 0.875, 0.125, 0.2106], ["As", 0.625, 0.875, 0.2106], ["As", 0.875, 0.625, 0.2106], ["In", 0.0, 0.25, 0.1685], ["In", 0.25, 0.0, 0.1685], ["In", 0.0, 0.75, 0.1685], ["In", 0.25, 0.5, 0.1685], ["In", 0.5, 0.25, 0.1685], ["In", 0.75, 0.0, 0.1685], ["In", 0.5, 0.75, 0.1685], ["In", 0.75, 0.5, 0.1685], ["As", 0.125, 0.125, 0.1264], ["As", 0.375, 0.375, 0.1264], ["As", 0.125, 0.625, 0.1264], ["As", 0.375, 0.875, 0.1264], ["As", 0.625, 0.125, 0.1264], ["As", 0.875, 0.375, 0.1264], ["As", 0.625, 0.625, 0.1264], ["As", 0.875, 0.875, 0.1264], ["In", 0.9875, 0.0116, 0.0837], ["In", 0.2511, 0.2491, 0.0849], ["In", 0.9991, 0.4972, 0.0848], ["In", 0.257, 0.7432, 0.085], ["In", 0.5077, 0.9916, 0.0857], ["In", 0.7577, 0.2466, 0.0824], ["In", 0.4985, 0.5016, 0.0843], ["In", 0.7333, 0.7638, 0.0819], ["As", 0.1195, 0.3654, 0.0425], ["As", 0.3779, 0.1151, 0.0475], ["As", 0.1253, 0.8799, 0.0508], ["As", 0.3845, 0.6327, 0.0388], ["As", 0.6177, 0.3658, 0.0445], ["As", 0.8818, 0.1334, 0.0327], ["As", 0.6222, 0.8981, 0.0335], ["As", 0.8609, 0.6213, 0.0475], ["In", 0.0431, 0.2334, 0.9871], ["In", 0.2432, 0.9976, 0.0076], ["In", 0.9922, 0.758, 0.0155], ["In", 0.2356, 0.5091, 0.0078], ["In", 0.5137, 0.2209, 0.0046], ["In", 0.7447, 0.0546, 0.9803], ["In", 0.4574, 0.8038, 0.9956], ["In", 0.7365, 0.5023, 0.0055], ["O", 0.9078, 0.7909, 0.8228], ["O", 0.5919, 0.3413, 0.793], ["O", 0.9428, 0.6564, 0.7598], ["Nb", 0.9164, 0.1076, 0.6194], ["O", 0.7153, 0.5316, 0.526], ["O", 0.7375, 0.8982, 0.8606], ["O", 0.7547, 0.5159, 0.7561], ["Nb", 0.5647, 0.0663, 0.7092], ["O", 0.6363, 0.9338, 0.717], ["O", 0.4868, 0.5421, 0.9063], ["O", 0.4961, 0.7995, 0.681], ["O", 0.9785, 0.0005, 0.4819], ["O", 0.1836, 0.3124, 0.9562], ["O", 0.8266, 0.1638, 0.4647], ["Nb", 0.2375, 0.7508, 0.8347], ["Nb", 0.3373, 0.2789, 0.8492], ["O", 0.7384, 0.9316, 0.9413], ["O", 0.1767, 0.1213, 0.9749], ["Nb", 0.5853, 0.1884, 0.8026], ["O", 0.7079, 0.0495, 0.5203], ["O", 0.5279, 0.7324, 0.7585], ["Nb", 0.1166, 0.8889, 0.6228], ["O", 0.1904, 0.3351, 0.5938], ["Nb", 0.9091, 0.4489, 0.8457], ["O", 0.6396, 0.1258, 0.4311], ["O", 0.8293, 0.1648, 0.9429], ["O", 0.87, 0.7811, 0.8988], ["O", 0.3601, 0.7781, 0.8057], ["Nb", 0.1022, 0.6405, 0.9454], ["O", 0.9949, 0.3129, 0.9343], ["O", 0.0871, 0.6594, 0.4434], ["O", 0.0325, 0.5287, 0.9169], ["O", 0.106, 0.9376, 0.9346], ["O", 0.6561, 0.3378, 0.7211], ["Nb", 0.7746, 0.2741, 0.6898], ["O", 0.1384, 0.5883, 0.5121], ["O", 0.4237, 0.0037, 0.6069], ["O", 0.8777, 0.4549, 0.583], ["O", 0.0754, 0.752, 0.6478], ["Nb", 0.5712, 0.1931, 0.9071], ["O", 0.411, 0.1833, 0.821], ["O", 0.6572, 0.1523, 0.6825], ["Nb", 0.4197, 0.887, 0.6468], ["Nb", 0.28, 0.191, 0.9374], ["O", 0.5072, 0.8331, 0.8541], ["O", 0.6873, 0.6606, 0.8881], ["O", 0.4102, 0.3713, 0.6089], ["O", 0.0504, 0.4065, 0.4664], ["Nb", 0.5653, 0.7399, 0.5693], ["Nb", 0.7791, 0.4758, 0.4755], ["O", 0.1198, 0.6361, 0.9985], ["O", 0.2246, 0.3374, 0.8169], ["O", 0.2901, 0.4451, 0.5357], ["Nb", 0.8131, 0.6333, 0.7313], ["O", 0.203, 0.7374, 0.9274], ["Nb", 0.0051, 0.6842, 0.8075], ["O", 0.4484, 0.0126, 0.6791], ["O", 0.6176, 0.5242, 0.9663], ["O", 0.7229, 0.1898, 0.7832], ["Nb", 0.3134, 0.0308, 0.5735], ["O", 0.6787, 0.6555, 0.696], ["O", 0.0209, 0.2167, 0.4313], ["Nb", 0.3396, 0.3355, 0.5702], ["O", 0.8798, 0.874, 0.9939], ["O", 0.9766, 0.7235, 0.9565], ["O", 0.5455, 0.9669, 0.4685], ["O", 0.0541, 0.5045, 0.6247], ["Nb", 0.5981, 0.9531, 0.8588], ["O", 0.6367, 0.4158, 0.4734], ["O", 0.7947, 0.3783, 0.6586], ["Nb", 0.7307, 0.3537, 0.7656], ["Nb", 0.2202, 0.1248, 0.4948], ["O", 0.3021, 0.046, 0.9194], ["O", 0.4272, 0.3965, 0.8469], ["O", 0.2726, 0.8584, 0.6453], ["O", 0.9212, 0.6415, 0.5357], ["O", 0.8388, 0.3964, 0.8871], ["O", 0.7553, 0.7691, 0.7452], ["O", 0.053, 0.2032, 0.5057], ["O", 0.6701, 0.7373, 0.818], ["O", 0.1764, 0.0815, 0.4488], ["O", 0.6855, 0.6079, 0.444], ["Nb", 0.024, 0.6645, 0.4941], ["O", 0.4764, 0.7886, 0.6071], ["Nb", 0.1936, 0.443, 0.4949], ["O", 0.5246, 0.1331, 0.7527], ["O", 0.6894, 0.6627, 0.5845], ["O", 0.0603, 0.4053, 0.5411], ["O", 0.032, 0.5088, 0.8036], ["O", 0.1105, 0.6445, 0.8489], ["O", 0.2237, 0.8703, 0.8669], ["Nb", 0.8189, 0.5806, 0.5669], ["O", 0.2437, 0.4699, 0.8792], ["O", 0.8419, 0.3947, 0.4334], ["O", 0.0519, 0.3946, 0.8634], ["Nb", 0.7728, 0.9701, 0.5591], ["O", 0.342, 0.8237, 0.4637], ["O", 0.6661, 0.3081, 0.9212], ["O", 0.6163, 0.2008, 0.8573], ["O", 0.8974, 0.5891, 0.4681], ["O", 0.6628, 0.8759, 0.5718], ["O", 0.0045, 0.986, 0.6373], ["O", 0.7735, 0.9195, 0.4483], ["O", 0.8648, 0.8721, 0.5348], ["O", 0.5212, 0.8014, 0.5211], ["O", 0.4254, 0.2316, 0.8985], ["Nb", 0.9603, 0.276, 0.4767], ["O", 0.1996, 0.0212, 0.6062], ["O", 0.3204, 0.8857, 0.9714], ["O", 0.8526, 0.3679, 0.5035], ["Nb", 0.9841, 0.6276, 0.6442], ["Nb", 0.5176, 0.7299, 0.8121], ["Nb", 0.0118, 0.9475, 0.5273], ["Nb", 0.7898, 0.7456, 0.8566], ["O", 0.0806, 0.8566, 0.5768], ["O", 0.7767, 0.057, 0.6046], ["Nb", 0.1649, 0.4775, 0.8288], ["O", 0.3473, 0.9109, 0.5433], ["O", 0.5109, 0.7424, 0.9457], ["O", 0.2213, 0.2593, 0.8914], ["O", 0.1593, 0.0247, 0.5308], ["O", 0.3214, 0.1764, 0.5544], ["Nb", 0.8239, 0.3112, 0.9332], ["O", 0.9377, 0.04, 0.563], ["Nb", 0.6024, 0.632, 0.9315], ["O", 0.8726, 0.5998, 0.8424], ["O", 0.8249, 0.3864, 0.9764], ["O", 0.8865, 0.6671, 0.6096], ["O", 0.4663, 0.5409, 0.4796], ["Nb", 0.391, 0.5442, 0.8677], ["O", 0.258, 0.4931, 0.4555], ["O", 0.5105, 0.6015, 0.5519], ["O", 0.9057, 0.6078, 0.6876], ["O", 0.2782, 0.5679, 0.8156], ["O", 0.5836, 0.0228, 0.8149], ["Nb", 0.8266, 0.8125, 0.9497], ["O", 0.9762, 0.2382, 0.5993], ["O", 0.3545, 0.0537, 0.4915], ["Nb", 0.4267, 0.8996, 0.496], ["O", 0.2424, 0.2786, 0.4803], ["Nb", 0.7216, 0.0472, 0.4674], ["O", 0.8371, 0.3772, 0.8097], ["Nb", 0.234, 0.8981, 0.9212], ["Nb", 0.128, 0.3999, 0.9164], ["O", 0.5622, 0.0348, 0.9006], ["O", 0.0576, 0.8082, 0.5033], ["Nb", 0.5462, 0.4867, 0.5177], ["O", 0.1266, 0.7707, 0.7951], ["Nb", 0.0435, 0.3789, 0.5885], ["O", 0.4842, 0.3643, 0.5371], ["O", 0.3875, 0.2419, 0.9675], ["O", 0.2067, 0.5091, 0.9499], ["O", 0.7324, 0.6995, 0.9609], ["O", 0.8526, 0.3016, 0.734], ["Nb", 0.6128, 0.7733, 0.7185], ["O", 0.331, 0.6813, 0.8731], ["O", 0.4961, 0.5925, 0.8295], ["O", 0.5993, 0.141, 0.9629], ["O", 0.8746, 0.161, 0.6638]]}, "structure_after_r2scan": {"lattice_angstrom": [[12.219, 0.0, 0.0], [0.0, 12.219, 0.0], [0.0, 0.0, 36.262]], "sites_fractional": [["In", 0.0337, 0.0239, 0.4268], ["In", 0.213, 0.2501, 0.4211], ["In", 0.9949, 0.5066, 0.4186], ["In", 0.2483, 0.6886, 0.4307], ["In", 0.5155, 0.018, 0.4152], ["In", 0.7661, 0.2471, 0.4099], ["In", 0.5476, 0.5176, 0.4267], ["In", 0.7433, 0.7446, 0.4216], ["As", 0.1231, 0.3875, 0.3752], ["As", 0.3668, 0.136, 0.3822], ["As", 0.1399, 0.8673, 0.3877], ["As", 0.3913, 0.615, 0.3829], ["As", 0.6241, 0.3747, 0.3783], ["As", 0.8876, 0.1067, 0.3758], ["As", 0.6212, 0.8688, 0.3774], ["As", 0.8765, 0.6366, 0.3767], ["In", 1.0, 0.2491, 0.3361], ["In", 0.2474, 0.9955, 0.3398], ["In", 0.0104, 0.7629, 0.3388], ["In", 0.2597, 0.5063, 0.3365], ["In", 0.4966, 0.25, 0.337], ["In", 0.7485, 0.9955, 0.3359], ["In", 0.4944, 0.7464, 0.3364], ["In", 0.7517, 0.5029, 0.337], ["As", 0.125, 0.125, 0.2948], ["As", 0.375, 0.375, 0.2948], ["As", 0.125, 0.625, 0.2948], ["As", 0.375, 0.875, 0.2948], ["As", 0.625, 0.125, 0.2948], ["As", 0.875, 0.375, 0.2948], ["As", 0.625, 0.625, 0.2948], ["As", 0.875, 0.875, 0.2948], ["In", 0.0, 0.0, 0.2527], ["In", 0.25, 0.25, 0.2527], ["In", 0.0, 0.5, 0.2527], ["In", 0.25, 0.75, 0.2527], ["In", 0.5, 0.0, 0.2527], ["In", 0.75, 0.25, 0.2527], ["In", 0.5, 0.5, 0.2527], ["In", 0.75, 0.75, 0.2527], ["As", 0.125, 0.375, 0.2106], ["As", 0.375, 0.125, 0.2106], ["As", 0.125, 0.875, 0.2106], ["As", 0.375, 0.625, 0.2106], ["As", 0.625, 0.375, 0.2106], ["As", 0.875, 0.125, 0.2106], ["As", 0.625, 0.875, 0.2106], ["As", 0.875, 0.625, 0.2106], ["In", 0.0, 0.25, 0.1685], ["In", 0.25, 0.0, 0.1685], ["In", 0.0, 0.75, 0.1685], ["In", 0.25, 0.5, 0.1685], ["In", 0.5, 0.25, 0.1685], ["In", 0.75, 0.0, 0.1685], ["In", 0.5, 0.75, 0.1685], ["In", 0.75, 0.5, 0.1685], ["As", 0.125, 0.125, 0.1264], ["As", 0.375, 0.375, 0.1264], ["As", 0.125, 0.625, 0.1264], ["As", 0.375, 0.875, 0.1264], ["As", 0.625, 0.125, 0.1264], ["As", 0.875, 0.375, 0.1264], ["As", 0.625, 0.625, 0.1264], ["As", 0.875, 0.875, 0.1264], ["In", 0.9895, 0.0097, 0.0852], ["In", 0.2495, 0.2506, 0.084], ["In", 0.9988, 0.498, 0.0839], ["In", 0.2579, 0.7432, 0.0844], ["In", 0.5097, 0.9894, 0.0847], ["In", 0.754, 0.2479, 0.0842], ["In", 0.4985, 0.5024, 0.0832], ["In", 0.7326, 0.7634, 0.0815], ["As", 0.1171, 0.3649, 0.0401], ["As", 0.3788, 0.1158, 0.0467], ["As", 0.1256, 0.8806, 0.0502], ["As", 0.3884, 0.637, 0.0373], ["As", 0.6197, 0.3654, 0.0424], ["As", 0.8931, 0.1465, 0.0404], ["As", 0.6292, 0.8981, 0.0327], ["As", 0.8643, 0.6265, 0.0457], ["In", 0.0468, 0.2349, 0.9835], ["In", 0.2439, 0.9972, 0.0068], ["In", 0.9881, 0.769, 0.0126], ["In", 0.2365, 0.5133, 0.0087], ["In", 0.5239, 0.2094, 0.0037], ["In", 0.7885, 0.0628, 0.9834], ["In", 0.4614, 0.8091, 0.9937], ["In", 0.7429, 0.4999, 0.0054], ["O", 0.9373, 0.7914, 0.8188], ["O", 0.6253, 0.3246, 0.7953], ["O", 0.9599, 0.6503, 0.7579], ["Nb", 0.9324, 0.1014, 0.6179], ["O", 0.7264, 0.5123, 0.5266], ["O", 0.7626, 0.9012, 0.8532], ["O", 0.7725, 0.5123, 0.7549], ["Nb", 0.5823, 0.067, 0.7031], ["O", 0.657, 0.9381, 0.7117], ["O", 0.5153, 0.5613, 0.9053], ["O", 0.5228, 0.8027, 0.6755], ["O", 0.9803, 0.9929, 0.4818], ["O", 0.1995, 0.3186, 0.9558], ["O", 0.8492, 0.1612, 0.4643], ["Nb", 0.261, 0.7514, 0.832], ["Nb", 0.3786, 0.2806, 0.8501], ["O", 0.7911, 0.9863, 0.9313], ["O", 0.1776, 0.1223, 0.9734], ["Nb", 0.61, 0.1639, 0.7956], ["O", 0.7209, 0.0386, 0.52], ["O", 0.5513, 0.7411, 0.7545], ["Nb", 0.134, 0.8868, 0.6214], ["O", 0.2053, 0.3392, 0.5956], ["Nb", 0.9382, 0.4504, 0.8407], ["O", 0.6539, 0.1097, 0.4361], ["O", 0.895, 0.1875, 0.9573], ["O", 0.8967, 0.7915, 0.8924], ["O", 0.3833, 0.7805, 0.8035], ["Nb", 0.1093, 0.6491, 0.9453], ["O", 0.0209, 0.325, 0.9285], ["O", 0.0833, 0.6505, 0.4433], ["O", 0.0521, 0.5369, 0.9152], ["O", 0.1124, 0.9392, 0.9294], ["O", 0.673, 0.3363, 0.7204], ["Nb", 0.7906, 0.2766, 0.6871], ["O", 0.1344, 0.582, 0.5142], ["O", 0.4426, 0.991, 0.599], ["O", 0.8969, 0.4482, 0.5814], ["O", 0.0929, 0.7481, 0.6454], ["Nb", 0.6049, 0.1518, 0.908], ["O", 0.4475, 0.1874, 0.8194], ["O", 0.6727, 0.1572, 0.6775], ["Nb", 0.4371, 0.8842, 0.6417], ["Nb", 0.2865, 0.1883, 0.938], ["O", 0.5381, 0.8405, 0.849], ["O", 0.7108, 0.6734, 0.8848], ["O", 0.4266, 0.3332, 0.6108], ["O", 0.0669, 0.3999, 0.4655], ["Nb", 0.5741, 0.7273, 0.5676], ["Nb", 0.7895, 0.4619, 0.4769], ["O", 0.1168, 0.6369, 0.9979], ["O", 0.2625, 0.3404, 0.8185], ["O", 0.3026, 0.4407, 0.5359], ["Nb", 0.8304, 0.6286, 0.729], ["O", 0.2152, 0.7411, 0.9275], ["Nb", 0.0316, 0.6847, 0.8035], ["O", 0.469, 0.0129, 0.6724], ["O", 0.6375, 0.5737, 0.9692], ["O", 0.7458, 0.1768, 0.7751], ["Nb", 0.3276, 0.0145, 0.5663], ["O", 0.6954, 0.6481, 0.6945], ["O", 0.0423, 0.2031, 0.4319], ["Nb", 0.3506, 0.3233, 0.5715], ["O", 0.8962, 0.903, 0.9887], ["O", 0.9868, 0.7408, 0.954], ["O", 0.5214, 0.9468, 0.4671], ["O", 0.0695, 0.4993, 0.6234], ["Nb", 0.63, 0.9663, 0.8505], ["O", 0.6501, 0.3979, 0.4735], ["O", 0.8101, 0.384, 0.6572], ["Nb", 0.7508, 0.3485, 0.7642], ["Nb", 0.2295, 0.129, 0.4984], ["O", 0.3104, 0.0475, 0.9178], ["O", 0.4596, 0.4032, 0.85], ["O", 0.291, 0.8564, 0.6449], ["O", 0.916, 0.6414, 0.5341], ["O", 0.8672, 0.4039, 0.8829], ["O", 0.7781, 0.7704, 0.7401], ["O", 0.0733, 0.1962, 0.5055], ["O", 0.6987, 0.7365, 0.8126], ["O", 0.2023, 0.0745, 0.4531], ["O", 0.6898, 0.5977, 0.4462], ["Nb", 0.025, 0.6592, 0.4938], ["O", 0.4815, 0.7712, 0.6044], ["Nb", 0.2062, 0.4433, 0.4964], ["O", 0.5389, 0.1345, 0.7467], ["O", 0.698, 0.6489, 0.5847], ["O", 0.0814, 0.3932, 0.5394], ["O", 0.063, 0.5065, 0.801], ["O", 0.1335, 0.6472, 0.846], ["O", 0.2391, 0.8712, 0.8639], ["Nb", 0.8279, 0.5725, 0.5673], ["O", 0.2691, 0.4807, 0.8793], ["O", 0.8588, 0.3797, 0.4346], ["O", 0.0815, 0.4026, 0.8617], ["Nb", 0.7813, 0.9596, 0.5605], ["O", 0.3324, 0.7939, 0.4674], ["O", 0.7296, 0.2482, 0.9095], ["O", 0.6479, 0.1336, 0.8517], ["O", 0.9013, 0.576, 0.4682], ["O", 0.672, 0.8626, 0.5725], ["O", 0.025, 0.9866, 0.637], ["O", 0.7832, 0.9053, 0.4503], ["O", 0.8746, 0.8631, 0.5374], ["O", 0.5292, 0.7893, 0.5206], ["O", 0.4782, 0.2199, 0.8947], ["Nb", 0.9789, 0.2718, 0.4761], ["O", 0.2199, 0.0107, 0.6021], ["O", 0.3237, 0.8906, 0.9703], ["O", 0.8709, 0.3567, 0.5042], ["Nb", 0.0029, 0.6229, 0.6428], ["Nb", 0.5436, 0.7391, 0.8088], ["Nb", 0.0208, 0.9414, 0.5272], ["Nb", 0.8128, 0.7432, 0.8517], ["O", 0.0873, 0.854, 0.5765], ["O", 0.7918, 0.0416, 0.6066], ["Nb", 0.195, 0.4773, 0.8277], ["O", 0.3381, 0.8747, 0.5456], ["O", 0.5163, 0.7643, 0.9419], ["O", 0.2611, 0.2676, 0.8921], ["O", 0.1623, 0.0192, 0.5308], ["O", 0.3178, 0.1756, 0.5534], ["Nb", 0.8573, 0.3173, 0.9283], ["O", 0.945, 0.0368, 0.562], ["Nb", 0.6223, 0.6652, 0.9301], ["O", 0.8955, 0.5999, 0.8385], ["O", 0.8215, 0.4129, 0.9641], ["O", 0.9012, 0.6582, 0.609], ["O", 0.4737, 0.5137, 0.4783], ["Nb", 0.4184, 0.5558, 0.8673], ["O", 0.2619, 0.5227, 0.4595], ["O", 0.5241, 0.5874, 0.5497], ["O", 0.9255, 0.6034, 0.6864], ["O", 0.3072, 0.5721, 0.8157], ["O", 0.6022, 0.0006, 0.8007], ["Nb", 0.8559, 0.8527, 0.9399], ["O", 0.9952, 0.2318, 0.5975], ["O", 0.3607, 0.0362, 0.5063], ["Nb", 0.4192, 0.8753, 0.4973], ["O", 0.2565, 0.2818, 0.4793], ["Nb", 0.7526, 0.0412, 0.4684], ["O", 0.867, 0.3716, 0.8062], ["Nb", 0.2426, 0.8992, 0.918], ["Nb", 0.1558, 0.4124, 0.9155], ["O", 0.5778, 0.0023, 0.9003], ["O", 0.0631, 0.8018, 0.5035], ["Nb", 0.5571, 0.469, 0.517], ["O", 0.1547, 0.7675, 0.7906], ["Nb", 0.0576, 0.3733, 0.5873], ["O", 0.4942, 0.3515, 0.539], ["O", 0.4033, 0.231, 0.9644], ["O", 0.2224, 0.5184, 0.9503], ["O", 0.7423, 0.7609, 0.9509], ["O", 0.8718, 0.3012, 0.7305], ["Nb", 0.6355, 0.7745, 0.714], ["O", 0.3533, 0.6904, 0.8729], ["O", 0.5202, 0.6041, 0.8285], ["O", 0.6243, 0.1377, 0.9632], ["O", 0.8896, 0.1633, 0.6607]]}, "definitions": "The barrier for holes is the channel's valence edge less the insulator's, and that for electrons is the insulator's conduction edge less the channel's. By our own rule, the glass's valence edge passes over one filled level for every 20 anions, which in oxides usually puts it 0.2 to 0.7 eV under the highest, and with nitrogen can put it further. Its conduction edge passes over up to as many empty levels that are spread over fewer than ten atoms.", "run_times": ["r²SCAN and HSE06 on the channel's crystal in our DFT code (8 atoms): 52 s on 16 vCPUs (AMD EPYC).", "melt, quench and vibrations of the glass with PET-MAD, 6 runs (98 atoms): 1,696 to 1,790 s each on 4 vCPUs (Intel Xeon).", "r²SCAN relaxation of the glass in our DFT code, 6 runs (98 atoms): 217 to 749 s each on 16 vCPUs (AMD EPYC, Intel Xeon).", "levels of the glass in our DFT code, once with HSE06 and twice with dielectric-dependent PBE0, 6 runs (98 atoms): 242 to 459 s each on 16 vCPUs (AMD EPYC).", "melt and quench of the insulator on the channel with PET-MAD, 10 runs (247 atoms): 518 to 1,305 s each on 16 vCPUs (AMD EPYC, Intel Xeon).", "r²SCAN relaxation of the stack in our DFT code, 10 runs (247 atoms): 388 to 984 s each on 16 vCPUs (AMD EPYC, Intel Xeon)."]}